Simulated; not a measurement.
{"material": "amorphous Mg₀.₈Si₀.₂O₁.₀₃N₀.₁₁ on 4H-SiC", "family": "amorphous insulators on GaN and silicon carbide", "design": {"channel": "4H-SiC", "host": "Mg", "guest": "Si", "share": 0.2, "nitrogen": 0.1}, "what": "one periodic stack of amorphous Mg₀.₈Si₀.₂O₁.₀₃N₀.₁₁ and 4H-SiC(0001), with two interfaces", "formula": "Mg44C120H24N8O66Si131", "method": "Quenched from the melt with the learned potential PET-MAD, and partly relaxed in r²SCAN with the channel's inner planes held. The barriers use this stack's line-up, HSE06 edges for the channel, and dielectric-dependent PBE0 edges for the vibrating glass. The channel is two mirrored halves, whose backs are capped with hydrogen and face each other across a gap.", "check_against_measurements": {"summary": "Barriers for holes were compared with 18 photoemission values from three groups, mostly of simple oxides on GaN. A change of insulator within one group's values was 0.63 eV off, against 1.03 eV for predicting no change, but among the metal oxides alone it was hardly better than predicting no change. Barriers for electrons failed the same check (1.6 eV off, no better than no change), and oxynitrides, the interface's own dipole and the other properties are unchecked.", "properties": {"barrier for holes": {"bar": "missed, with an error in a change of 0.63 eV, where 0.5 was allowed and predicting no change gives 1.03", "least_change_taken_as_resolved": "0.65 eV"}}, "failed": {"barrier for electrons": "an error in a change of 1.63 eV, against a bar of 0.50 and 1.60 for predicting no change"}}, "known_limit": "Against 12 measured cases on GaN and SiC, ten of this method's conduction edges were within about 0.8 eV, as often high as low. MgO's was about 3 eV too low, and that of an oxide of Al and Ti 1.5 eV too high. So a change in the barrier for electrons between insulators was no better than predicting none.", "caveats": ["By our own rule, a cell is partly crystallised if its cations' strongest Bragg peak is over half a perfect crystal's. Glassy ones have 0.15 to 0.4 of it, and some lie between.", "The hybrid's gaps of these glasses can miss those of real films by about 2 eV either way. Silica's is 9.9 eV against a measured 8.9 (Afanas'ev and Stesmans, 2000), and MgO's barriers on GaN are 2.3 eV for holes and 0.1 for electrons, against a measured 1.2 and 2.8 (Supardan and colleagues, 2019)."], "why_null": "On GaN, this method put the conduction edge about 3 eV too low for MgO, and 1.5 eV too high for an oxide of Al and Ti, so it gives no barrier for electrons for insulators like those.", "quench_ps": 13.8, "partly_crystallised": false, "strongest_bragg_peak_of_the_cations": 0.236, "barriers_ev": {"electrons": null, "holes": 2.437}, "r2scan_gap_at_one_k_point_ev": 2.539, "largest_force_left_ev_angstrom": 0.049, "structure_from_learned_potential": {"lattice_angstrom": [[9.228, 5.328, 0.0], [-9.228, 5.328, 0.0], [0.0, 0.0, 45.145]], "sites_fractional": [["Si", 0.0019, 0.5015, 0.6062], ["Si", 0.1664, 0.8337, 0.6091], ["Si", 0.9975, 0.9999, 0.6085], ["Si", 0.1648, 0.3323, 0.6073], ["Si", 0.3329, 0.6662, 0.6054], ["Si", 0.3298, 0.1639, 0.6047], ["Si", 0.4977, 0.4995, 0.6035], ["Si", 0.6584, 0.8342, 0.6085], ["Si", 0.4991, 0.0043, 0.6087], ["Si", 0.6611, 0.3325, 0.6069], ["Si", 0.8307, 0.6712, 0.6078], ["Si", 0.8329, 0.1688, 0.608], ["C", 0.1668, 0.6685, 0.5934], ["C", 0.331, 0.9978, 0.5934], ["C", 0.1634, 0.1656, 0.5932], ["C", 0.3306, 0.4993, 0.5921], ["C", 0.4964, 0.8361, 0.5931], ["C", 0.4973, 0.332, 0.5912], ["C", 0.6648, 0.6698, 0.5933], ["C", 0.8297, 0.9999, 0.5943], ["C", 0.6664, 0.1681, 0.5938], ["C", 0.8318, 0.5017, 0.5942], ["C", 0.0001, 0.8339, 0.5942], ["C", 0.9987, 0.3331, 0.5931], ["Si", 0.1667, 0.6675, 0.5512], ["Si", 0.3327, 0.9989, 0.5514], ["Si", 0.1657, 0.1663, 0.5513], ["Si", 0.3325, 0.4997, 0.5506], ["Si", 0.4997, 0.8344, 0.5513], ["Si", 0.4998, 0.3328, 0.5502], ["Si", 0.6671, 0.668, 0.5512], ["Si", 0.8325, 1.0, 0.552], ["Si", 0.6667, 0.1666, 0.5516], ["Si", 0.8329, 0.5003, 0.5517], ["Si", 0.0003, 0.8335, 0.5519], ["Si", 0.9994, 0.3328, 0.5513], ["C", 0.1667, 0.5, 0.5374], ["C", 0.3333, 0.8333, 0.5374], ["C", 0.1667, 1.0, 0.5374], ["C", 0.3333, 0.3333, 0.5374], ["C", 0.5, 0.6667, 0.5374], ["C", 0.5, 0.1667, 0.5374], ["C", 0.6667, 0.5, 0.5374], ["C", 0.8333, 0.8333, 0.5374], ["C", 0.6667, 1.0, 0.5374], ["C", 0.8333, 0.3333, 0.5374], ["C", 0.0, 0.6667, 0.5374], ["C", 0.0, 0.1667, 0.5374], ["Si", 0.1667, 0.5, 0.4955], ["Si", 0.3333, 0.8333, 0.4955], ["Si", 0.1667, 1.0, 0.4955], ["Si", 0.3333, 0.3333, 0.4955], ["Si", 0.5, 0.6667, 0.4955], ["Si", 0.5, 0.1667, 0.4955], ["Si", 0.6667, 0.5, 0.4955], ["Si", 0.8333, 0.8333, 0.4955], ["Si", 0.6667, 1.0, 0.4955], ["Si", 0.8333, 0.3333, 0.4955], ["Si", 0.0, 0.6667, 0.4955], ["Si", 0.0, 0.1667, 0.4955], ["C", 0.1667, 0.6667, 0.4815], ["C", 0.3333, 0.0, 0.4815], ["C", 0.1667, 0.1667, 0.4815], ["C", 0.3333, 0.5, 0.4815], ["C", 0.5, 0.8333, 0.4815], ["C", 0.5, 0.3333, 0.4815], ["C", 0.6667, 0.6667, 0.4815], ["C", 0.8333, 0.0, 0.4815], ["C", 0.6667, 0.1667, 0.4815], ["C", 0.8333, 0.5, 0.4815], ["C", 0.0, 0.8333, 0.4815], ["C", 0.0, 0.3333, 0.4815], ["Si", 0.1667, 0.6667, 0.4397], ["Si", 0.3333, 0.0, 0.4397], ["Si", 0.1667, 0.1667, 0.4397], ["Si", 0.3333, 0.5, 0.4397], ["Si", 0.5, 0.8333, 0.4397], ["Si", 0.5, 0.3333, 0.4397], ["Si", 0.6667, 0.6667, 0.4397], ["Si", 0.8333, 0.0, 0.4397], ["Si", 0.6667, 0.1667, 0.4397], ["Si", 0.8333, 0.5, 0.4397], ["Si", 0.0, 0.8333, 0.4397], ["Si", 0.0, 0.3333, 0.4397], ["C", 1.0, 0.5, 0.4259], ["C", 0.1667, 0.8333, 0.4259], ["C", 0.0, 0.0, 0.4259], ["C", 0.1667, 0.3333, 0.4259], ["C", 0.3333, 0.6667, 0.4259], ["C", 0.3333, 0.1667, 0.4259], ["C", 0.5, 0.5, 0.4259], ["C", 0.6667, 0.8333, 0.4259], ["C", 0.5, 1.0, 0.4259], ["C", 0.6667, 0.3333, 0.4259], ["C", 0.8333, 0.6667, 0.4259], ["C", 0.8333, 0.1667, 0.4259], ["Si", 1.0, 0.5, 0.3839], ["Si", 0.1667, 0.8333, 0.3839], ["Si", 0.0, 0.0, 0.3839], ["Si", 0.1667, 0.3333, 0.3839], ["Si", 0.3333, 0.6667, 0.3839], ["Si", 0.3333, 0.1667, 0.3839], ["Si", 0.5, 0.5, 0.3839], ["Si", 0.6667, 0.8333, 0.3839], ["Si", 0.5, 1.0, 0.3839], ["Si", 0.6667, 0.3333, 0.3839], ["Si", 0.8333, 0.6667, 0.3839], ["Si", 0.8333, 0.1667, 0.3839], ["C", 0.1667, 0.6667, 0.37], ["C", 0.3333, 0.0, 0.37], ["C", 0.1667, 0.1667, 0.37], ["C", 0.3333, 0.5, 0.37], ["C", 0.5, 0.8333, 0.37], ["C", 0.5, 0.3333, 0.37], ["C", 0.6667, 0.6667, 0.37], ["C", 0.8333, 0.0, 0.37], ["C", 0.6667, 0.1667, 0.37], ["C", 0.8333, 0.5, 0.37], ["C", 0.0, 0.8333, 0.37], ["C", 0.0, 0.3333, 0.37], ["H", 0.1667, 0.6667, 0.3463], ["H", 0.3333, 0.0, 0.3463], ["H", 0.1667, 0.1667, 0.3463], ["H", 0.3333, 0.5, 0.3463], ["H", 0.5, 0.8333, 0.3463], ["H", 0.5, 0.3333, 0.3463], ["H", 0.6667, 0.6667, 0.3463], ["H", 0.8333, 0.0, 0.3463], ["H", 0.6667, 0.1667, 0.3463], ["H", 0.8333, 0.5, 0.3463], ["H", 0.0, 0.8333, 0.3463], ["H", 0.0, 0.3333, 0.3463], ["Si", 0.9975, 0.5053, 0.0004], ["Si", 0.1622, 0.8308, 0.9987], ["Si", 0.0015, 0.004, 0.9987], ["Si", 0.1686, 0.3331, 0.0001], ["Si", 0.3303, 0.6633, 0.9995], ["Si", 0.3312, 0.1653, 0.9981], ["Si", 0.5007, 0.4984, 0.0011], ["Si", 0.6679, 0.8367, 0.0007], ["Si", 0.4951, 0.9979, 0.9982], ["Si", 0.6655, 0.3339, 0.0002], ["Si", 0.8299, 0.6697, 0.0007], ["Si", 0.83, 0.1667, 0.0009], ["C", 0.1662, 0.6673, 0.0138], ["C", 0.3306, 0.9972, 0.0128], ["C", 0.1661, 0.1673, 0.0139], ["C", 0.333, 0.4992, 0.0139], ["C", 0.498, 0.8333, 0.0129], ["C", 0.4987, 0.332, 0.0143], ["C", 0.6642, 0.6687, 0.0145], ["C", 0.8338, 0.002, 0.014], ["C", 0.6625, 0.164, 0.0135], ["C", 0.8311, 0.5022, 0.0143], ["C", 0.999, 0.8356, 0.0134], ["C", 0.9994, 0.3353, 0.013], ["Si", 0.1668, 0.6672, 0.0556], ["Si", 0.333, 0.9995, 0.055], ["Si", 0.1667, 0.1666, 0.0555], ["Si", 0.3331, 0.4996, 0.0558], ["Si", 0.4994, 0.8337, 0.0554], ["Si", 0.4994, 0.3327, 0.0557], ["Si", 0.6662, 0.667, 0.0561], ["Si", 0.8338, 0.0004, 0.0558], ["Si", 0.6652, 0.1657, 0.0556], ["Si", 0.8329, 0.5005, 0.0559], ["Si", 0.0004, 0.8342, 0.0554], ["Si", 0.0001, 0.3337, 0.0555], ["C", 0.1667, 0.5, 0.0696], ["C", 0.3333, 0.8333, 0.0696], ["C", 0.1667, 1.0, 0.0696], ["C", 0.3333, 0.3333, 0.0696], ["C", 0.5, 0.6667, 0.0696], ["C", 0.5, 0.1667, 0.0696], ["C", 0.6667, 0.5, 0.0696], ["C", 0.8333, 0.8333, 0.0696], ["C", 0.6667, 1.0, 0.0696], ["C", 0.8333, 0.3333, 0.0696], ["C", 0.0, 0.6667, 0.0696], ["C", 0.0, 0.1667, 0.0696], ["Si", 0.1667, 0.5, 0.1115], ["Si", 0.3333, 0.8333, 0.1115], ["Si", 0.1667, 1.0, 0.1115], ["Si", 0.3333, 0.3333, 0.1115], ["Si", 0.5, 0.6667, 0.1115], ["Si", 0.5, 0.1667, 0.1115], ["Si", 0.6667, 0.5, 0.1115], ["Si", 0.8333, 0.8333, 0.1115], ["Si", 0.6667, 1.0, 0.1115], ["Si", 0.8333, 0.3333, 0.1115], ["Si", 0.0, 0.6667, 0.1115], ["Si", 0.0, 0.1667, 0.1115], ["C", 0.1667, 0.6667, 0.1255], ["C", 0.3333, 0.0, 0.1255], ["C", 0.1667, 0.1667, 0.1255], ["C", 0.3333, 0.5, 0.1255], ["C", 0.5, 0.8333, 0.1255], ["C", 0.5, 0.3333, 0.1255], ["C", 0.6667, 0.6667, 0.1255], ["C", 0.8333, 0.0, 0.1255], ["C", 0.6667, 0.1667, 0.1255], ["C", 0.8333, 0.5, 0.1255], ["C", 0.0, 0.8333, 0.1255], ["C", 0.0, 0.3333, 0.1255], ["Si", 0.1667, 0.6667, 0.1673], ["Si", 0.3333, 0.0, 0.1673], ["Si", 0.1667, 0.1667, 0.1673], ["Si", 0.3333, 0.5, 0.1673], ["Si", 0.5, 0.8333, 0.1673], ["Si", 0.5, 0.3333, 0.1673], ["Si", 0.6667, 0.6667, 0.1673], ["Si", 0.8333, 0.0, 0.1673], ["Si", 0.6667, 0.1667, 0.1673], ["Si", 0.8333, 0.5, 0.1673], ["Si", 0.0, 0.8333, 0.1673], ["Si", 0.0, 0.3333, 0.1673], ["C", 1.0, 0.5, 0.1811], ["C", 0.1667, 0.8333, 0.1811], ["C", 0.0, 0.0, 0.1811], ["C", 0.1667, 0.3333, 0.1811], ["C", 0.3333, 0.6667, 0.1811], ["C", 0.3333, 0.1667, 0.1811], ["C", 0.5, 0.5, 0.1811], ["C", 0.6667, 0.8333, 0.1811], ["C", 0.5, 1.0, 0.1811], ["C", 0.6667, 0.3333, 0.1811], ["C", 0.8333, 0.6667, 0.1811], ["C", 0.8333, 0.1667, 0.1811], ["Si", 1.0, 0.5, 0.2231], ["Si", 0.1667, 0.8333, 0.2231], ["Si", 0.0, 0.0, 0.2231], ["Si", 0.1667, 0.3333, 0.2231], ["Si", 0.3333, 0.6667, 0.2231], ["Si", 0.3333, 0.1667, 0.2231], ["Si", 0.5, 0.5, 0.2231], ["Si", 0.6667, 0.8333, 0.2231], ["Si", 0.5, 1.0, 0.2231], ["Si", 0.6667, 0.3333, 0.2231], ["Si", 0.8333, 0.6667, 0.2231], ["Si", 0.8333, 0.1667, 0.2231], ["C", 0.1667, 0.6667, 0.2371], ["C", 0.3333, 0.0, 0.2371], ["C", 0.1667, 0.1667, 0.2371], ["C", 0.3333, 0.5, 0.2371], ["C", 0.5, 0.8333, 0.2371], ["C", 0.5, 0.3333, 0.2371], ["C", 0.6667, 0.6667, 0.2371], ["C", 0.8333, 0.0, 0.2371], ["C", 0.6667, 0.1667, 0.2371], ["C", 0.8333, 0.5, 0.2371], ["C", 0.0, 0.8333, 0.2371], ["C", 0.0, 0.3333, 0.2371], ["H", 0.1667, 0.6667, 0.2608], ["H", 0.3333, 0.0, 0.2608], ["H", 0.1667, 0.1667, 0.2608], ["H", 0.3333, 0.5, 0.2608], ["H", 0.5, 0.8333, 0.2608], ["H", 0.5, 0.3333, 0.2608], ["H", 0.6667, 0.6667, 0.2608], ["H", 0.8333, 0.0, 0.2608], ["H", 0.6667, 0.1667, 0.2608], ["H", 0.8333, 0.5, 0.2608], ["H", 0.0, 0.8333, 0.2608], ["H", 0.0, 0.3333, 0.2608], ["N", 0.9479, 0.2249, 0.8534], ["O", 0.3118, 0.7607, 0.8643], ["Mg", 0.3273, 0.4607, 0.6708], ["O", 0.7465, 0.6116, 0.8413], ["Mg", 0.0392, 0.9142, 0.8041], ["Mg", 0.9659, 0.658, 0.9431], ["O", 0.8282, 0.1709, 0.9638], ["O", 0.399, 0.9539, 0.8071], ["O", 0.5714, 0.7315, 0.8422], ["O", 0.8379, 0.176, 0.6453], ["Mg", 0.0657, 0.6144, 0.7704], ["Mg", 0.0078, 0.3492, 0.6672], ["N", 0.6188, 0.4825, 0.7721], ["Mg", 0.0236, 0.9499, 0.8816], ["Mg", 0.3424, 0.9812, 0.675], ["O", 0.6329, 0.0422, 0.8351], ["Mg", 0.6326, 0.1516, 0.878], ["Mg", 0.3934, 0.2163, 0.8869], ["O", 0.7299, 0.2021, 0.7523], ["Mg", 0.6617, 0.1738, 0.9397], ["Mg", 0.1744, 0.1761, 0.9368], ["Mg", 0.3602, 0.9432, 0.7663], ["Mg", 0.4404, 0.7421, 0.7253], ["N", 0.0334, 0.5307, 0.8495], ["O", 0.5095, 0.5001, 0.9644], ["Mg", 0.8349, 0.5048, 0.659], ["O", 0.3509, 0.3981, 0.797], ["N", 0.6357, 0.8292, 0.6462], ["O", 0.9653, 0.8538, 0.747], ["Mg", 0.9086, 0.9857, 0.7272], ["Mg", 0.6761, 0.1824, 0.6703], ["O", 0.9995, 0.0184, 0.9626], ["O", 0.0711, 0.1218, 0.8083], ["Mg", 0.6878, 0.4636, 0.8789], ["O", 0.2714, 0.662, 0.8129], ["Si", 0.2157, 0.6054, 0.847], ["Si", 0.8614, 0.5094, 0.712], ["Mg", 0.2841, 0.5377, 0.7867], ["Si", 0.4585, 0.4683, 0.7658], ["Si", 0.4829, 0.3276, 0.6541], ["O", 0.1715, 0.8337, 0.646], ["Mg", 0.4237, 0.5121, 0.8807], ["O", 0.8778, 0.5112, 0.7478], ["Mg", 0.0082, 0.8505, 0.6722], ["O", 0.8219, 0.6748, 0.9646], ["O", 0.5684, 0.2455, 0.8079], ["O", 0.7732, 0.3441, 0.8607], ["O", 0.9723, 0.3345, 0.9088], ["O", 0.4418, 0.6114, 0.7577], ["O", 0.1491, 0.8175, 0.9622], ["O", 0.5405, 0.1518, 0.7079], ["O", 0.4426, 0.0948, 0.8571], ["O", 0.1897, 0.785, 0.746], ["O", 0.9905, 0.9952, 0.6442], ["Mg", 0.1909, 0.1886, 0.7705], ["Mg", 0.9589, 0.6677, 0.8368], ["Mg", 0.1652, 0.6541, 0.6741], ["O", 0.3842, 0.8155, 0.687], ["Mg", 0.4617, 0.8264, 0.8279], ["O", 0.6647, 0.3284, 0.9644], ["Mg", 0.8215, 0.6684, 0.7681], ["O", 0.825, 0.8865, 0.8624], ["Mg", 0.5003, 0.3266, 0.9429], ["O", 0.1646, 0.3386, 0.6431], ["O", 0.1735, 0.9518, 0.7031], ["O", 0.2601, 0.4825, 0.8548], ["O", 0.8268, 0.6733, 0.6445], ["O", 0.0786, 0.8747, 0.8466], ["Mg", 0.9327, 0.2752, 0.7656], ["O", 0.2288, 0.0286, 0.7623], ["O", 0.3348, 0.6554, 0.9633], ["Mg", 0.6635, 0.6698, 0.9427], ["O", 0.488, 0.4778, 0.6401], ["N", 0.6414, 0.3342, 0.6452], ["O", 0.338, 0.6588, 0.6426], ["O", 0.9938, 0.5111, 0.964], ["Mg", 0.1757, 0.381, 0.7295], ["Si", 0.9098, 0.1777, 0.8911], ["Mg", 0.2584, 0.9137, 0.8655], ["O", 0.7263, 0.0555, 0.7023], ["Mg", 0.8374, 0.014, 0.9415], ["O", 0.4908, 0.3911, 0.8607], ["N", 0.5257, 0.6798, 0.9118], ["O", 0.8663, 0.5932, 0.9043], ["Mg", 0.6909, 0.6784, 0.6787], ["N", 0.3271, 0.1618, 0.9613], ["O", 0.4921, 0.9892, 0.96], ["Mg", 0.6402, 0.8491, 0.884], ["O", 0.8106, 0.8447, 0.8063], ["O", 0.1707, 0.3404, 0.9628], ["Si", 0.6309, 0.0857, 0.7268], ["Si", 0.735, 0.7579, 0.837], ["Si", 0.1323, 0.8989, 0.7374], ["O", 0.5025, 0.0161, 0.6448], ["Mg", 0.5432, 0.4152, 0.819], ["O", 0.0288, 0.1802, 0.7439], ["Mg", 0.9457, 0.4803, 0.8906], ["Mg", 0.5238, 0.3362, 0.7195], ["Si", 0.5164, 0.0954, 0.8248], ["O", 0.1758, 0.4767, 0.6935], ["O", 0.35, 0.3432, 0.7419], ["O", 0.8486, 0.3709, 0.6926], ["Si", 0.478, 0.7656, 0.6651], ["O", 0.3475, 0.174, 0.6412], ["O", 0.4212, 0.3396, 0.6855], ["O", 0.0006, 0.1013, 0.9051], ["O", 0.7116, 0.5125, 0.7032], ["Mg", 0.4958, 0.8117, 0.9425], ["O", 0.8757, 0.3337, 0.804], ["O", 0.5754, 0.2551, 0.9084], ["Si", 0.9057, 0.3529, 0.8395], ["O", 0.5137, 0.9356, 0.7436], ["N", 0.7311, 0.063, 0.9033], ["O", 0.0092, 0.5073, 0.6426], ["Mg", 0.7192, 0.3509, 0.7775], ["O", 0.6761, 0.8449, 0.9636], ["O", 0.2239, 0.0092, 0.9007], ["O", 0.1168, 0.4608, 0.7627], ["O", 0.9876, 0.6467, 0.6932], ["O", 0.8461, 0.8646, 0.6932], ["O", 0.3411, 0.345, 0.9127], ["Mg", 0.1609, 0.2915, 0.8349], ["Mg", 0.2959, 0.9854, 0.9412], ["Mg", 0.8653, 0.0452, 0.8265], ["O", 0.9799, 0.703, 0.7951], ["Mg", 0.8179, 0.9913, 0.6659], ["O", 0.494, 0.6566, 0.6897], ["Mg", 0.3529, 0.5011, 0.9404], ["Mg", 0.0021, 0.3491, 0.9503]]}, "structure_after_r2scan": {"lattice_angstrom": [[9.228, 5.328, 0.0], [-9.228, 5.328, 0.0], [0.0, 0.0, 45.145]], "sites_fractional": [["Si", 0.0035, 0.5005, 0.6064], ["Si", 0.1678, 0.8325, 0.6088], ["Si", 0.9988, 0.9989, 0.6085], ["Si", 0.1657, 0.3313, 0.6072], ["Si", 0.3342, 0.6649, 0.6053], ["Si", 0.3307, 0.1632, 0.6047], ["Si", 0.4986, 0.4982, 0.6035], ["Si", 0.6602, 0.8333, 0.6085], ["Si", 0.5004, 0.0032, 0.6084], ["Si", 0.6623, 0.3314, 0.607], ["Si", 0.8322, 0.67, 0.6081], ["Si", 0.8347, 0.1677, 0.6078], ["C", 0.1682, 0.6674, 0.5934], ["C", 0.3322, 0.9975, 0.5933], ["C", 0.1646, 0.1648, 0.5932], ["C", 0.332, 0.4985, 0.5921], ["C", 0.4975, 0.8349, 0.5931], ["C", 0.4983, 0.3312, 0.5912], ["C", 0.666, 0.6684, 0.5935], ["C", 0.8312, 0.999, 0.5942], ["C", 0.6677, 0.1673, 0.5937], ["C", 0.8331, 0.5008, 0.5944], ["C", 0.0009, 0.8329, 0.5942], ["C", 0.9999, 0.3327, 0.593], ["Si", 0.167, 0.6673, 0.5513], ["Si", 0.3328, 0.9988, 0.5514], ["Si", 0.1657, 0.166, 0.5514], ["Si", 0.3326, 0.4994, 0.5507], ["Si", 0.4998, 0.8341, 0.5514], ["Si", 0.4999, 0.3326, 0.5503], ["Si", 0.6672, 0.6677, 0.5514], ["Si", 0.8327, 0.9997, 0.552], ["Si", 0.6669, 0.1666, 0.5516], ["Si", 0.8332, 0.5, 0.5518], ["Si", 0.0004, 0.8333, 0.552], ["Si", 0.9997, 0.3327, 0.5513], ["C", 0.1667, 0.5, 0.5374], ["C", 0.3333, 0.8333, 0.5374], ["C", 0.1667, 1.0, 0.5374], ["C", 0.3333, 0.3333, 0.5374], ["C", 0.5, 0.6667, 0.5374], ["C", 0.5, 0.1667, 0.5374], ["C", 0.6667, 0.5, 0.5374], ["C", 0.8333, 0.8333, 0.5374], ["C", 0.6667, 1.0, 0.5374], ["C", 0.8333, 0.3333, 0.5374], ["C", 0.0, 0.6667, 0.5374], ["C", 0.0, 0.1667, 0.5374], ["Si", 0.1667, 0.5, 0.4955], ["Si", 0.3333, 0.8333, 0.4955], ["Si", 0.1667, 1.0, 0.4955], ["Si", 0.3333, 0.3333, 0.4955], ["Si", 0.5, 0.6667, 0.4955], ["Si", 0.5, 0.1667, 0.4955], ["Si", 0.6667, 0.5, 0.4955], ["Si", 0.8333, 0.8333, 0.4955], ["Si", 0.6667, 1.0, 0.4955], ["Si", 0.8333, 0.3333, 0.4955], ["Si", 0.0, 0.6667, 0.4955], ["Si", 0.0, 0.1667, 0.4955], ["C", 0.1667, 0.6667, 0.4815], ["C", 0.3333, 0.0, 0.4815], ["C", 0.1667, 0.1667, 0.4815], ["C", 0.3333, 0.5, 0.4815], ["C", 0.5, 0.8333, 0.4815], ["C", 0.5, 0.3333, 0.4815], ["C", 0.6667, 0.6667, 0.4815], ["C", 0.8333, 0.0, 0.4815], ["C", 0.6667, 0.1667, 0.4815], ["C", 0.8333, 0.5, 0.4815], ["C", 0.0, 0.8333, 0.4815], ["C", 0.0, 0.3333, 0.4815], ["Si", 0.1667, 0.6667, 0.4397], ["Si", 0.3333, 0.0, 0.4397], ["Si", 0.1667, 0.1667, 0.4397], ["Si", 0.3333, 0.5, 0.4397], ["Si", 0.5, 0.8333, 0.4397], ["Si", 0.5, 0.3333, 0.4397], ["Si", 0.6667, 0.6667, 0.4397], ["Si", 0.8333, 0.0, 0.4397], ["Si", 0.6667, 0.1667, 0.4397], ["Si", 0.8333, 0.5, 0.4397], ["Si", 0.0, 0.8333, 0.4397], ["Si", 0.0, 0.3333, 0.4397], ["C", 1.0, 0.5, 0.4259], ["C", 0.1667, 0.8333, 0.4259], ["C", 0.0, 0.0, 0.4259], ["C", 0.1667, 0.3333, 0.4259], ["C", 0.3333, 0.6667, 0.4259], ["C", 0.3333, 0.1667, 0.4259], ["C", 0.5, 0.5, 0.4259], ["C", 0.6667, 0.8333, 0.4259], ["C", 0.5, 1.0, 0.4259], ["C", 0.6667, 0.3333, 0.4259], ["C", 0.8333, 0.6667, 0.4259], ["C", 0.8333, 0.1667, 0.4259], ["Si", 1.0, 0.5, 0.3839], ["Si", 0.1667, 0.8333, 0.3839], ["Si", 0.0, 0.0, 0.3839], ["Si", 0.1667, 0.3333, 0.3839], ["Si", 0.3333, 0.6667, 0.3839], ["Si", 0.3333, 0.1667, 0.3839], ["Si", 0.5, 0.5, 0.3839], ["Si", 0.6667, 0.8333, 0.3839], ["Si", 0.5, 1.0, 0.3839], ["Si", 0.6667, 0.3333, 0.3839], ["Si", 0.8333, 0.6667, 0.3839], ["Si", 0.8333, 0.1667, 0.3839], ["C", 0.1667, 0.6667, 0.37], ["C", 0.3333, 0.0, 0.37], ["C", 0.1667, 0.1667, 0.37], ["C", 0.3333, 0.5, 0.37], ["C", 0.5, 0.8333, 0.37], ["C", 0.5, 0.3333, 0.37], ["C", 0.6667, 0.6667, 0.37], ["C", 0.8333, 0.0, 0.37], ["C", 0.6667, 0.1667, 0.37], ["C", 0.8333, 0.5, 0.37], ["C", 0.0, 0.8333, 0.37], ["C", 0.0, 0.3333, 0.37], ["H", 0.1667, 0.6667, 0.3463], ["H", 0.3333, 0.0, 0.3463], ["H", 0.1667, 0.1667, 0.3463], ["H", 0.3333, 0.5, 0.3463], ["H", 0.5, 0.8333, 0.3463], ["H", 0.5, 0.3333, 0.3463], ["H", 0.6667, 0.6667, 0.3463], ["H", 0.8333, 0.0, 0.3463], ["H", 0.6667, 0.1667, 0.3463], ["H", 0.8333, 0.5, 0.3463], ["H", 0.0, 0.8333, 0.3463], ["H", 0.0, 0.3333, 0.3463], ["Si", 0.9995, 0.5039, 0.0004], ["Si", 0.1631, 0.8293, 0.9992], ["Si", 0.003, 0.0034, 0.9991], ["Si", 0.1702, 0.3328, 0.0003], ["Si", 0.3326, 0.6636, 0.9994], ["Si", 0.3334, 0.1659, 0.9986], ["Si", 0.5026, 0.4983, 0.0016], ["Si", 0.6699, 0.8367, 0.0011], ["Si", 0.4976, 0.9979, 0.9985], ["Si", 0.6675, 0.3336, 0.0002], ["Si", 0.8322, 0.6688, 0.0006], ["Si", 0.8316, 0.1663, 0.001], ["C", 0.1679, 0.6664, 0.0138], ["C", 0.3321, 0.9968, 0.0128], ["C", 0.1677, 0.1672, 0.0141], ["C", 0.3346, 0.4993, 0.014], ["C", 0.4998, 0.8332, 0.013], ["C", 0.501, 0.3322, 0.0145], ["C", 0.6666, 0.6686, 0.0144], ["C", 0.8354, 0.002, 0.0141], ["C", 0.6644, 0.1642, 0.0135], ["C", 0.8331, 0.5017, 0.0142], ["C", 0.0002, 0.8349, 0.0135], ["C", 0.0009, 0.3346, 0.013], ["Si", 0.1671, 0.6669, 0.0556], ["Si", 0.3331, 0.9992, 0.0551], ["Si", 0.1669, 0.1667, 0.0556], ["Si", 0.3333, 0.4995, 0.0558], ["Si", 0.4995, 0.8335, 0.0554], ["Si", 0.4999, 0.3327, 0.0558], ["Si", 0.6667, 0.667, 0.0561], ["Si", 0.834, 0.0004, 0.0559], ["Si", 0.6654, 0.1656, 0.0556], ["Si", 0.8332, 0.5004, 0.0558], ["Si", 0.0004, 0.834, 0.0554], ["Si", 0.0003, 0.3335, 0.0555], ["C", 0.1667, 0.5, 0.0696], ["C", 0.3333, 0.8333, 0.0696], ["C", 0.1667, 1.0, 0.0696], ["C", 0.3333, 0.3333, 0.0696], ["C", 0.5, 0.6667, 0.0696], ["C", 0.5, 0.1667, 0.0696], ["C", 0.6667, 0.5, 0.0696], ["C", 0.8333, 0.8333, 0.0696], ["C", 0.6667, 1.0, 0.0696], ["C", 0.8333, 0.3333, 0.0696], ["C", 0.0, 0.6667, 0.0696], ["C", 0.0, 0.1667, 0.0696], ["Si", 0.1667, 0.5, 0.1115], ["Si", 0.3333, 0.8333, 0.1115], ["Si", 0.1667, 1.0, 0.1115], ["Si", 0.3333, 0.3333, 0.1115], ["Si", 0.5, 0.6667, 0.1115], ["Si", 0.5, 0.1667, 0.1115], ["Si", 0.6667, 0.5, 0.1115], ["Si", 0.8333, 0.8333, 0.1115], ["Si", 0.6667, 1.0, 0.1115], ["Si", 0.8333, 0.3333, 0.1115], ["Si", 0.0, 0.6667, 0.1115], ["Si", 0.0, 0.1667, 0.1115], ["C", 0.1667, 0.6667, 0.1255], ["C", 0.3333, 0.0, 0.1255], ["C", 0.1667, 0.1667, 0.1255], ["C", 0.3333, 0.5, 0.1255], ["C", 0.5, 0.8333, 0.1255], ["C", 0.5, 0.3333, 0.1255], ["C", 0.6667, 0.6667, 0.1255], ["C", 0.8333, 0.0, 0.1255], ["C", 0.6667, 0.1667, 0.1255], ["C", 0.8333, 0.5, 0.1255], ["C", 0.0, 0.8333, 0.1255], ["C", 0.0, 0.3333, 0.1255], ["Si", 0.1667, 0.6667, 0.1673], ["Si", 0.3333, 0.0, 0.1673], ["Si", 0.1667, 0.1667, 0.1673], ["Si", 0.3333, 0.5, 0.1673], ["Si", 0.5, 0.8333, 0.1673], ["Si", 0.5, 0.3333, 0.1673], ["Si", 0.6667, 0.6667, 0.1673], ["Si", 0.8333, 0.0, 0.1673], ["Si", 0.6667, 0.1667, 0.1673], ["Si", 0.8333, 0.5, 0.1673], ["Si", 0.0, 0.8333, 0.1673], ["Si", 0.0, 0.3333, 0.1673], ["C", 1.0, 0.5, 0.1811], ["C", 0.1667, 0.8333, 0.1811], ["C", 0.0, 0.0, 0.1811], ["C", 0.1667, 0.3333, 0.1811], ["C", 0.3333, 0.6667, 0.1811], ["C", 0.3333, 0.1667, 0.1811], ["C", 0.5, 0.5, 0.1811], ["C", 0.6667, 0.8333, 0.1811], ["C", 0.5, 1.0, 0.1811], ["C", 0.6667, 0.3333, 0.1811], ["C", 0.8333, 0.6667, 0.1811], ["C", 0.8333, 0.1667, 0.1811], ["Si", 1.0, 0.5, 0.2231], ["Si", 0.1667, 0.8333, 0.2231], ["Si", 0.0, 0.0, 0.2231], ["Si", 0.1667, 0.3333, 0.2231], ["Si", 0.3333, 0.6667, 0.2231], ["Si", 0.3333, 0.1667, 0.2231], ["Si", 0.5, 0.5, 0.2231], ["Si", 0.6667, 0.8333, 0.2231], ["Si", 0.5, 1.0, 0.2231], ["Si", 0.6667, 0.3333, 0.2231], ["Si", 0.8333, 0.6667, 0.2231], ["Si", 0.8333, 0.1667, 0.2231], ["C", 0.1667, 0.6667, 0.2371], ["C", 0.3333, 0.0, 0.2371], ["C", 0.1667, 0.1667, 0.2371], ["C", 0.3333, 0.5, 0.2371], ["C", 0.5, 0.8333, 0.2371], ["C", 0.5, 0.3333, 0.2371], ["C", 0.6667, 0.6667, 0.2371], ["C", 0.8333, 0.0, 0.2371], ["C", 0.6667, 0.1667, 0.2371], ["C", 0.8333, 0.5, 0.2371], ["C", 0.0, 0.8333, 0.2371], ["C", 0.0, 0.3333, 0.2371], ["H", 0.1667, 0.6667, 0.2608], ["H", 0.3333, 0.0, 0.2608], ["H", 0.1667, 0.1667, 0.2608], ["H", 0.3333, 0.5, 0.2608], ["H", 0.5, 0.8333, 0.2608], ["H", 0.5, 0.3333, 0.2608], ["H", 0.6667, 0.6667, 0.2608], ["H", 0.8333, 0.0, 0.2608], ["H", 0.6667, 0.1667, 0.2608], ["H", 0.8333, 0.5, 0.2608], ["H", 0.0, 0.8333, 0.2608], ["H", 0.0, 0.3333, 0.2608], ["N", 0.944, 0.2068, 0.8525], ["O", 0.3217, 0.7529, 0.8658], ["Mg", 0.3302, 0.4592, 0.6698], ["O", 0.7573, 0.6095, 0.8418], ["Mg", 0.1558, 0.9291, 0.8081], ["Mg", 0.9709, 0.6542, 0.9432], ["O", 0.8306, 0.1701, 0.9638], ["O", 0.3681, 0.9591, 0.8076], ["O", 0.5929, 0.7407, 0.8435], ["O", 0.8408, 0.1744, 0.6448], ["Mg", 0.0792, 0.6109, 0.7695], ["Mg", 0.0111, 0.3469, 0.6673], ["N", 0.6557, 0.5078, 0.775], ["Mg", 0.0363, 0.9378, 0.8851], ["Mg", 0.3464, 0.9767, 0.6739], ["O", 0.6098, 0.0366, 0.835], ["Mg", 0.6412, 0.1481, 0.8758], ["Mg", 0.3979, 0.2146, 0.8881], ["O", 0.7369, 0.198, 0.7521], ["Mg", 0.6676, 0.1756, 0.9393], ["Mg", 0.1778, 0.1747, 0.9377], ["Mg", 0.3772, 0.9411, 0.765], ["Mg", 0.4468, 0.7385, 0.7246], ["N", 0.0477, 0.5225, 0.8484], ["O", 0.5119, 0.5, 0.9649], ["Mg", 0.8375, 0.5022, 0.6597], ["O", 0.3903, 0.4223, 0.7984], ["N", 0.64, 0.829, 0.6463], ["O", 0.9808, 0.8476, 0.7458], ["Mg", 0.9291, 0.9841, 0.7277], ["Mg", 0.6801, 0.1787, 0.6696], ["O", 0.0023, 0.0182, 0.9631], ["O", 0.1528, 0.1273, 0.813], ["Mg", 0.6977, 0.4549, 0.8798], ["O", 0.2961, 0.6684, 0.8134], ["Si", 0.2298, 0.6004, 0.8466], ["Si", 0.8706, 0.5036, 0.7126], ["Mg", 0.3076, 0.5444, 0.7865], ["Si", 0.4923, 0.482, 0.7666], ["Si", 0.4848, 0.326, 0.6541], ["O", 0.1741, 0.8309, 0.6457], ["Mg", 0.4347, 0.5151, 0.8821], ["O", 0.8964, 0.494, 0.7475], ["Mg", 0.0127, 0.8478, 0.6715], ["O", 0.8259, 0.6722, 0.9644], ["O", 0.5679, 0.2462, 0.8074], ["O", 0.7857, 0.3432, 0.8598], ["O", 0.98, 0.3272, 0.9082], ["O", 0.4616, 0.6143, 0.7564], ["O", 0.151, 0.8153, 0.9627], ["O", 0.5455, 0.145, 0.708], ["O", 0.436, 0.0979, 0.858], ["O", 0.2065, 0.7802, 0.7446], ["O", 0.9924, 0.9933, 0.6442], ["Mg", 0.214, 0.1834, 0.7702], ["Mg", 0.9746, 0.6654, 0.8375], ["Mg", 0.1696, 0.6521, 0.6736], ["O", 0.39, 0.8133, 0.6869], ["Mg", 0.4759, 0.8284, 0.8303], ["O", 0.6668, 0.3271, 0.9644], ["Mg", 0.8511, 0.7063, 0.7762], ["O", 0.8475, 0.8812, 0.8642], ["Mg", 0.5047, 0.3284, 0.9433], ["O", 0.166, 0.337, 0.643], ["O", 0.1822, 0.9474, 0.7019], ["O", 0.2782, 0.4814, 0.8544], ["O", 0.8303, 0.6713, 0.6449], ["O", 0.098, 0.8664, 0.8506], ["Mg", 0.9449, 0.2845, 0.7639], ["O", 0.2465, 0.0235, 0.7602], ["O", 0.3406, 0.6569, 0.9632], ["Mg", 0.6661, 0.6707, 0.9443], ["O", 0.4883, 0.475, 0.6402], ["N", 0.6432, 0.3329, 0.6455], ["O", 0.3409, 0.6559, 0.6427], ["O", 0.9968, 0.5074, 0.964], ["Mg", 0.1961, 0.38, 0.7302], ["Si", 0.9158, 0.1699, 0.89], ["Mg", 0.2729, 0.9062, 0.8705], ["O", 0.7349, 0.0563, 0.7012], ["Mg", 0.8417, 0.0138, 0.9417], ["O", 0.4798, 0.3824, 0.8582], ["N", 0.5354, 0.6806, 0.9124], ["O", 0.8848, 0.5932, 0.9032], ["Mg", 0.6978, 0.6774, 0.6796], ["N", 0.3321, 0.1644, 0.9618], ["O", 0.4956, 0.9899, 0.9601], ["Mg", 0.6575, 0.8488, 0.8846], ["O", 0.8331, 0.8467, 0.8074], ["O", 0.1735, 0.3397, 0.963], ["Si", 0.6411, 0.0831, 0.7264], ["Si", 0.7539, 0.7623, 0.8379], ["Si", 0.1454, 0.8914, 0.736], ["O", 0.5055, 0.0154, 0.6446], ["Mg", 0.5803, 0.4353, 0.8191], ["O", 0.0473, 0.1786, 0.7461], ["Mg", 0.9606, 0.4765, 0.8894], ["Mg", 0.5308, 0.3271, 0.7181], ["Si", 0.5006, 0.0953, 0.825], ["O", 0.1814, 0.4703, 0.6943], ["O", 0.3808, 0.3447, 0.7447], ["O", 0.8543, 0.3661, 0.6921], ["Si", 0.4827, 0.7631, 0.6648], ["O", 0.349, 0.1731, 0.6414], ["O", 0.4243, 0.3379, 0.6858], ["O", 0.0066, 0.0947, 0.9053], ["O", 0.7195, 0.506, 0.7042], ["Mg", 0.5021, 0.8132, 0.9423], ["O", 0.8858, 0.3354, 0.803], ["O", 0.5879, 0.2634, 0.9072], ["Si", 0.917, 0.3432, 0.8384], ["O", 0.529, 0.9312, 0.7436], ["N", 0.736, 0.059, 0.9032], ["O", 0.0119, 0.5055, 0.6428], ["Mg", 0.7327, 0.3533, 0.7775], ["O", 0.679, 0.8456, 0.9641], ["O", 0.2351, 0.0056, 0.9039], ["O", 0.139, 0.4614, 0.7632], ["O", 0.9941, 0.6428, 0.6936], ["O", 0.8535, 0.8644, 0.6937], ["O", 0.3513, 0.3465, 0.9133], ["Mg", 0.2807, 0.3172, 0.8344], ["Mg", 0.3024, 0.9855, 0.9439], ["Mg", 0.951, 0.0463, 0.8283], ["O", 0.0198, 0.7163, 0.7965], ["Mg", 0.8218, 0.9895, 0.6661], ["O", 0.4987, 0.6533, 0.6893], ["Mg", 0.3562, 0.5001, 0.9412], ["Mg", 0.0043, 0.3457, 0.9499]]}, "definitions": "The barrier for holes is the channel's valence edge less the insulator's, and that for electrons is the insulator's conduction edge less the channel's. By our own rule, the glass's valence edge passes over one filled level for every 20 anions, which in oxides usually puts it 0.2 to 0.7 eV under the highest, and with nitrogen can put it further. Its conduction edge passes over up to as many empty levels that are spread over fewer than ten atoms.", "run_times": ["r²SCAN and HSE06 on the channel's crystal (8 atoms): 8 s on 16 vCPUs (Intel Xeon).", "melt, quench and vibrations of the glass with PET-MAD, 6 runs (129 atoms): 1,455 to 1,826 s each on 4 vCPUs (Intel Xeon).", "r²SCAN relaxation of the glass in the DFT code, 6 runs (129 atoms): 192 to 346 s each on 16 vCPUs (Intel Xeon).", "levels of the glass in the DFT code, once with HSE06 and twice with dielectric-dependent PBE0, 6 runs (129 atoms): 408 to 715 s each on 16 vCPUs (Intel Xeon).", "melt and quench of the insulator on the channel with PET-MAD, 10 runs (297 atoms): 570 to 1,697 s each on 16 vCPUs (AMD EPYC, Intel Xeon).", "r²SCAN relaxation of the stack in the DFT code, 10 runs (393 atoms): 175 to 640 s each on 16 vCPUs (Intel Xeon)."]}